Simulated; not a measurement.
{"formula": "C6H2PO2F5", "space_group": "P2_1", "property": "point defect", "of": {"defect": "Cl on F's site", "site": ["F", "2a", 0.2199, 0.7426, 0.643]}, "method": {"name": "HSE06 supercell at one k-point, with the atoms held where r²SCAN+rVV10 left them after a search in PBEsol, and corrected for its size", "program": "VASP 6.6.1, with our DFT code for the band gap and the permittivities, and pydefect 0.10.1 for the correction"}, "notes": ["VASP then ran HSE06 on one of the defect's structures and on the perfect cell, with the atoms held. Those are the states that were stable in r²SCAN or might become so, and the hybrid hasn't tested any other charge. The valence-band top is the perfect cell's highest level, moved by r²SCAN's step from its k-point to the true top, and the gap of 5.0 eV is HSE06's by our DFT code.", "An electron that might trap itself beside it wasn't sought. Only the nearest neighbours are listed, so longer bonds may be left out.", "The remaining notes are on the crystal's structure and ground state.", "In a crystal of molecules, the gap in r²SCAN+rVV10 was typically 35 to 45% narrower than by G₀W₀ in our tests."], "caution": "Some of these results are doubtful; see the notes after them.", "values": {"host_band_gap_eV": 5.04, "stable_charges": [0], "transition_levels": []}, "structure": {"cell": {"a": 5.934, "b": 5.814, "c": 10.704, "beta": 93.9}, "sites": [["C", "2a", 0.0971, 0, 0.3838], ["C", "2a", 0.1105, 0.1921, 0.7899], ["C", "2a", 0.1014, 0.6468, 0.2688], ["C", "2a", 0.116, 0.5479, 0.671], ["C", "2a", 0.216, 0.3946, 0.7565], ["C", "2a", 0.2062, 0.7979, 0.3543], ["H", "2a", 0.1, 0.2289, 0.0557], ["H", "2a", 0.472, 0.0007, 0.8872], ["P", "2a", 0.2457, 0.0184, 0.9137], ["O", "2a", 0.1363, 0.7888, 0.9229], ["O", "2a", 0.2561, 0.1721, 0.0327], ["F", "2a", 0.1966, 0.1471, 0.4644], ["F", "2a", 0.2199, 0.7426, 0.643], ["F", "2a", 0.214, 0.455, 0.244], ["F", "2a", 0.42, 0.4458, 0.8088], ["F", "2a", 0.4102, 0.7513, 0.4072]], "relaxed_in": "r²SCAN+rVV10", "starting_structure": "a calculated one from the Materials Cloud three-dimensional crystals database, as copied in the data set Massive Atomic Diversity"}, "ground_state": {"method": "r²SCAN+rVV10", "program": "our DFT code", "energy_above_hull_meV_per_atom": 462, "magnetic_order": "none"}, "notes_on_the_results": {"notes": ["Charges from +2 to −2 were calculated, in a supercell of 128 atoms whose images lie 11.9 Å apart. There, at one mean-value k-point, away from Γ, VASP relaxed 16 defect structures with PBEsol, and then, with r²SCAN+rVV10, the best at each charge that the defect held. A relaxation stops, often at its first step in the second functional, once it is predicted to gain under 4 meV more in the first or 8 meV in the second, and that gain is counted. One that runs out of steps may have up to 50 meV left. The size correction (after Kumagai and Oba) uses a static permittivity of 2.8 to 3.5 by axis. Of three sites it is on the one that is lowest at a charge of 0, by 0.02 and 0.13 eV in PBEsol. Its other charges were started only there, and on another site its levels may differ. Of the five sites that F has, only three were calculated.", "The defect is neutral at every Fermi level, with no level found in the gap. No positive state was found to be stable in the gap. No negative state was found to be stable in the gap.", "Counting from the valence-band top, the study from r²SCAN+rVV10's energies, in the same gap, has no level in the gap.", "At a charge of 0, it has 1 C at 1.70 Å, where F had 1 C at 1.33 Å, and lies 0.4 Å off the site.", "HSE06 often makes so wide a gap too narrow, by a few tenths of an eV or, in the widest, by over 2 eV, so levels may lie further from one edge or both than is given, and one just inside the true gap may be missed."], "on_the_method": {"known_error": "This sort of defect wasn't checked systematically, but donors' levels deeper than 0.1 eV were 0.3 eV from measured ones on average, and anion vacancies' 0.5 eV."}}, "run_times": {"this_property": ["Our DFT code, r²SCAN single point (32 atoms, 36 k-points): 25 s on 4 vCPUs (AMD EPYC).", "Our DFT code, r²SCAN single point (32 atoms, 120 k-points): 19 s on 16 vCPUs (AMD EPYC).", "Our DFT code, r²SCAN single point with band energies, 3 runs (32 atoms): from 14 s (36 k-points, bands at 28 k-points) to 31 s (36 k-points, bands at 85 k-points) on 16 vCPUs, summing to 60 s.", "Our DFT code, HSE06 single point with band energies (32 atoms, 18 k-points, bands at 3 k-points): 2.2 min on 16 vCPUs (Intel Xeon).", "Our DFT code, r²SCAN DFPT Γ-point phonons, permittivity and Born charges with their ground state (32 atoms, 36 k-points, further k-points of its own for the field's response): 2.4 min on 16 vCPUs (Intel Xeon).", "pydefect, finite-size charge corrections, 11 runs: 2 to 3 s each on 4 vCPUs, summing to 24 s.", "Its runs, timed or not, include those on the perfect crystal, and the semilocal search for the defect's structures."]}}